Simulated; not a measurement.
{"formula": "ScZnAl", "space_group": "P6_3/mmc", "property": "plasma frequency and Fermi velocity", "method": {"name": "r²SCAN", "program": "The DFT code and BoltzTraP2 26.3.1", "known_error": "In our tests on 28 metals, its plasma frequencies missed the measured ones by 13% in the median and were mostly too high, most of all in the magnets Fe and FeSn, at 1.7 and 2.6 times the measured."}, "notes": ["BoltzTraP2 interpolated the bands from 6951 irreducible k-points. The sums over the Fermi surface are at 300 K, without spin–orbit coupling. The plasma frequency is Drude's, unscreened. All electrons are taken to have one mean free path λ, which isn't calculated. Correlations that make electrons heavier are left out.", "These are the figures of the magnetic order that is given, and can change much with that order."], "caution": "The crystal's structure or ground state is in some doubt; see the notes after the results.", "structure": {"cell": {"a": 4.366, "c": 6.418}, "sites": [["Sc", "2a", 0, 0, 0], ["Zn", "2c", "1/3", "2/3", 0.25], ["Al", "2d", "1/3", "2/3", 0.75]], "relaxed_in": "r²SCAN", "starting_structure": "a calculated one from the Alexandria database"}, "values": {"plasma_frequency_eV": 5.08, "rms_fermi_velocity_1e5_m_per_s": 5.64, "resistivity_times_mean_free_path_1e-16_ohm_m2": 11.3, "lowest_plasma_frequency_eV": 4.8, "highest_plasma_frequency_eV": 5.61, "resistivity_times_mean_free_path_along_best_axis_1e-16_ohm_m2": 9.67, "resistivity_times_mean_free_path_along_worst_axis_1e-16_ohm_m2": 12.3, "spin_polarisation_of_current_percent": -12}, "ground_state": {"method": "r²SCAN", "program": "dft", "energy_above_hull_meV_per_atom": 16, "magnetic_order": "ferromagnetic", "kind_of_order_is_decided_in_this_method": false}, "notes_on_the_results": {"notes": ["The plasma frequency is 4.80 eV in the ab plane and 5.61 along c, with a root mean square of 5.08.", "The resistivity times λ is 12.3 × 10⁻¹⁶ Ω m² in the ab plane and 9.67 along c, with a harmonic mean of 11.3.", "The mean plasma frequency is 3.37 eV for the majority spin and 3.81 eV for the minority spin, which add in squares. In these sums the two spins have 0.24 and 0.31 states per eV and atom, with root-mean-square velocities of 5.65 and 5.64 × 10⁵ m/s. With one relaxation time, the current's spin polarisation is 12%, in favour of the minority spin.", "The remaining notes are on the crystal's structure and ground state.", "The crystal lies 16 meV per atom above another structure of this formula, one from our own calculations in space group P6_3mc.", "The magnetic order is undecided, since the lowest states are too close to rank with confidence. DFT often gives a metal weak moments that the real one lacks, so this one's may not be real."]}, "run_times": {"this_property": ["r²SCAN single point with band energies (6 atoms, 968 k-points, bands at 80 k-points, spin-polarised): 31 s on 4 vCPUs (Intel Xeon).", "r²SCAN single point with band energies, 20 runs (6 atoms, 968 k-points, spin-polarised): from 8 s (bands at 320 k-points) to 21 s (bands at 869 k-points) on 16 vCPUs, summing to 4.4 min.", "BoltzTraP2, band interpolation and Boltzmann transport, 5 runs (6 atoms): from 13 s (10 bands, 384 irreducible k-points) to 68 s (10 bands, 2,535 irreducible k-points) on 4 vCPUs (AMD EPYC), summing to 2.3 min.", "BoltzTraP2, band interpolation and Boltzmann transport (6 atoms, 10 bands, 6,951 irreducible k-points): 5.4 min on 32 vCPUs (AMD EPYC).", "Together these used 4.2 vCPU-hours."]}}